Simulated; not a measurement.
{"material": "amorphous Mg₀.₆Ga₀.₄O₁.₂ on GaN", "family": "amorphous insulators on GaN and silicon carbide", "design": {"channel": "GaN", "host": "Mg", "guest": "Ga", "share": 0.4, "nitrogen": 0}, "what": "one cell of amorphous Mg₀.₆Ga₀.₄O₁.₂", "formula": "Ga24Mg36O72", "method": "Quenched from the melt with the learned potential PET-MAD, which also gave the vibrations, and relaxed with its cell in r²SCAN (our DFT code). The gap with vibrations is from one snapshot, so its difference from the gap at rest is noisy. A gap is at Γ. It passes over one filled level for every 20 anions, and up to as many empty ones that are spread over fewer than ten atoms. The optical permittivity is from r²SCAN in VASP.", "check_against_measurements": {"summary": "Barriers for holes were compared with 18 photoemission values from three groups, mostly of simple oxides on GaN. A change of insulator within one group's values was 0.63 eV off, against 1.03 eV for predicting no change, but among the metal oxides alone it was hardly better than predicting no change. Barriers for electrons failed the same check (1.6 eV off, no better than no change), and oxynitrides, the interface's own dipole and the other properties are unchecked.", "properties": {"barrier for holes": {"bar": "missed, with an error in a change of 0.63 eV, where 0.5 was allowed and predicting no change gives 1.03", "least_change_taken_as_resolved": "0.65 eV"}}, "failed": {"barrier for electrons": "an error in a change of 1.63 eV, against a bar of 0.50 and 1.60 for predicting no change"}}, "known_limit": "Against 12 measured cases on GaN and SiC, ten of this method's conduction edges were within about 0.8 eV, as often high as low. MgO's was about 3 eV too low, and that of an oxide of Al and Ti 1.5 eV too high. So a change in the barrier for electrons between insulators was no better than predicting none.", "caveats": ["By our own rule, a cell is partly crystallised if its cations' strongest Bragg peak is over half a perfect crystal's. Glassy ones have 0.15 to 0.4 of it, and some lie between.", "The hybrid's gaps of these glasses can miss those of real films by about 2 eV either way. Silica's is 9.9 eV against a measured 8.9 (Afanas'ev and Stesmans, 2000), and MgO's barriers on GaN are 2.3 eV for holes and 0.1 for electrons, against a measured 1.2 and 2.8 (Supardan and colleagues, 2019)."], "quench_ps": 13.8, "partly_crystallised": false, "density_g_cm3": 3.828, "optical_permittivity_zz": 3.039, "gap_ev": {"r2scan": 3.175, "hse06": 4.251, "dielectric_dependent_pbe0": 5.743, "dielectric_dependent_pbe0_with_vibrations": 5.601}, "cations": {"Ga": {"anions_around": 4.125, "median_bond_angstrom": 1.859}, "Mg": {"anions_around": 4.833, "median_bond_angstrom": 2.046}}, "largest_force_left_ev_angstrom": 0.035, "structure_from_learned_potential": {"lattice_angstrom": [[11.75, 0.0, 0.0], [0.0, 11.75, 0.0], [0.0, 0.0, 11.75]], "sites_fractional": [["Ga", 0.9812, 0.2375, 0.8125], ["Ga", 0.1824, 0.0235, 0.5279], ["Mg", 0.6249, 0.5277, 0.6441], ["O", 0.8148, 0.7165, 0.0878], ["O", 0.8643, 0.7526, 0.5015], ["Ga", 0.7387, 0.8396, 0.8373], ["Mg", 0.0944, 0.4456, 0.3979], ["Ga", 0.0419, 0.7298, 0.8167], ["Mg", 0.8817, 0.9074, 0.5874], ["O", 0.9082, 0.2274, 0.4328], ["O", 0.1989, 0.8436, 0.2368], ["Ga", 0.1975, 0.3209, 0.9288], ["O", 0.4329, 0.1345, 0.1204], ["O", 0.9852, 0.0862, 0.8666], ["O", 0.7469, 0.9844, 0.5106], ["O", 0.3244, 0.2786, 0.6664], ["O", 0.0203, 0.4661, 0.1152], ["O", 0.4084, 0.5371, 0.3963], ["Mg", 0.057, 0.0927, 0.037], ["Mg", 0.47, 0.6949, 0.4302], ["Ga", 0.0606, 0.9087, 0.2857], ["O", 0.5557, 0.0171, 0.3304], ["Mg", 0.5527, 0.3718, 0.362], ["O", 0.0003, 0.7494, 0.299], ["O", 0.987, 0.8097, 0.6903], ["Ga", 0.4018, 0.5173, 0.2418], ["Mg", 0.0546, 0.9662, 0.765], ["O", 0.1056, 0.3108, 0.3083], ["O", 0.7454, 0.8908, 0.694], ["Mg", 0.6557, 0.3951, 0.1271], ["O", 0.8631, 0.3061, 0.8871], ["Mg", 0.8473, 0.673, 0.6583], ["O", 0.1401, 0.1687, 0.5092], ["Ga", 0.3361, 0.0952, 0.0043], ["Mg", 0.3833, 0.5044, 0.995], ["Mg", 0.6685, 0.0499, 0.6735], ["Mg", 0.6381, 0.84, 0.5683], ["Mg", 0.093, 0.5613, 0.0037], ["O", 0.5678, 0.2719, 0.2111], ["O", 0.5871, 0.6922, 0.6461], ["Ga", 0.719, 0.0137, 0.3672], ["Ga", 0.9805, 0.6705, 0.432], ["O", 0.1206, 0.9009, 0.447], ["O", 0.9562, 0.5537, 0.7082], ["Mg", 0.6651, 0.622, 0.1657], ["Ga", 0.5988, 0.2663, 0.5886], ["O", 0.2046, 0.0285, 0.0237], ["O", 0.4166, 0.7884, 0.2917], ["O", 0.0991, 0.2632, 0.0394], ["Mg", 0.267, 0.5989, 0.476], ["Mg", 0.9644, 0.7959, 0.0374], ["Mg", 0.9233, 0.3158, 0.0562], ["O", 0.7075, 0.5262, 0.0204], ["Ga", 0.8926, 0.1756, 0.5783], ["Mg", 0.8968, 0.5126, 0.2156], ["Ga", 0.3821, 0.4065, 0.6128], ["O", 0.1852, 0.5698, 0.3177], ["Ga", 0.4395, 0.2921, 0.1053], ["O", 0.3872, 0.786, 0.7575], ["O", 0.8915, 0.1374, 0.0662], ["Mg", 0.5855, 0.0228, 0.9326], ["O", 0.4737, 0.5876, 0.8584], ["O", 0.557, 0.2032, 0.7279], ["Ga", 0.4774, 0.0606, 0.4687], ["O", 0.6869, 0.4235, 0.7657], ["O", 0.7079, 0.3733, 0.4137], ["Mg", 0.7738, 0.7597, 0.3587], ["O", 0.8146, 0.3677, 0.1791], ["O", 0.7743, 0.538, 0.5772], ["Ga", 0.5874, 0.1141, 0.1947], ["Ga", 0.8415, 0.064, 0.9373], ["O", 0.7458, 0.1278, 0.2677], ["Mg", 0.3998, 0.8845, 0.8851], ["Ga", 0.4237, 0.7581, 0.1355], ["O", 0.955, 0.2935, 0.6649], ["O", 0.0782, 0.8544, 0.9032], ["O", 0.5813, 0.8501, 0.8754], ["Mg", 0.6046, 0.481, 0.897], ["O", 0.3302, 0.3885, 0.1677], ["O", 0.9445, 0.5181, 0.391], ["O", 0.1497, 0.4329, 0.5552], ["O", 0.6169, 0.7745, 0.418], ["Mg", 0.3228, 0.629, 0.7686], ["O", 0.5842, 0.766, 0.1414], ["O", 0.0082, 0.0577, 0.3048], ["O", 0.9624, 0.0455, 0.6296], ["O", 0.325, 0.7605, 0.5071], ["O", 0.3325, 0.0022, 0.4648], ["O", 0.427, 0.0469, 0.8811], ["Mg", 0.1854, 0.8649, 0.0537], ["Mg", 0.5664, 0.8561, 0.2833], ["O", 0.9659, 0.6417, 0.9254], ["O", 0.7646, 0.8988, 0.2641], ["Mg", 0.7105, 0.2566, 0.8012], ["Mg", 0.1412, 0.7995, 0.5917], ["Mg", 0.7981, 0.2754, 0.3172], ["O", 0.5173, 0.3892, 0.0065], ["O", 0.3719, 0.6118, 0.1211], ["O", 0.5235, 0.2088, 0.4633], ["Mg", 0.4055, 0.196, 0.7892], ["Mg", 0.2909, 0.8615, 0.3743], ["O", 0.636, 0.0116, 0.0872], ["O", 0.1311, 0.2758, 0.7976], ["O", 0.2268, 0.4753, 0.9414], ["O", 0.5612, 0.4956, 0.2299], ["O", 0.8187, 0.9044, 0.9562], ["Mg", 0.849, 0.4282, 0.6982], ["O", 0.7428, 0.2038, 0.6285], ["Mg", 0.8773, 0.0357, 0.1965], ["Mg", 0.3699, 0.8836, 0.6177], ["O", 0.116, 0.705, 0.0808], ["Ga", 0.1413, 0.6902, 0.2312], ["Ga", 0.8124, 0.625, 0.9591], ["O", 0.1046, 0.6537, 0.5236], ["O", 0.532, 0.4097, 0.5688], ["Mg", 0.1527, 0.3677, 0.165], ["O", 0.5232, 0.9697, 0.5941], ["O", 0.3359, 0.5478, 0.6283], ["Ga", 0.5314, 0.7212, 0.7871], ["O", 0.7692, 0.6036, 0.299], ["Ga", 0.0956, 0.5475, 0.6467], ["Ga", 0.7827, 0.5069, 0.426], ["Mg", 0.7183, 0.8599, 0.0969], ["O", 0.7561, 0.6832, 0.8212], ["O", 0.3515, 0.8394, 0.0291], ["Ga", 0.0504, 0.1874, 0.379], ["O", 0.1624, 0.6539, 0.7491], ["O", 0.7141, 0.0923, 0.8508], ["O", 0.2047, 0.9443, 0.6636], ["O", 0.3364, 0.2468, 0.9433], ["O", 0.0017, 0.9303, 0.1308], ["Mg", 0.1541, 0.2844, 0.6316]]}, "structure_after_r2scan": {"lattice_angstrom": [[11.764, -0.018, 0.236], [-0.018, 11.575, 0.178], [0.236, 0.178, 11.795]], "sites_fractional": [["Ga", 0.9846, 0.2474, 0.8072], ["Ga", 0.1806, 0.0212, 0.5248], ["Mg", 0.6254, 0.5278, 0.6517], ["O", 0.8223, 0.7124, 0.096], ["O", 0.8606, 0.7528, 0.5014], ["Ga", 0.7346, 0.8406, 0.8399], ["Mg", 0.0982, 0.445, 0.3915], ["Ga", 0.038, 0.7282, 0.8133], ["Mg", 0.8779, 0.9084, 0.586], ["O", 0.9094, 0.2301, 0.4291], ["O", 0.2051, 0.8473, 0.2355], ["Ga", 0.2016, 0.3328, 0.9145], ["O", 0.4315, 0.1355, 0.1123], ["O", 0.9843, 0.0922, 0.8582], ["O", 0.743, 0.9831, 0.5094], ["O", 0.3256, 0.2691, 0.6486], ["O", 0.0243, 0.468, 0.1177], ["O", 0.4042, 0.5196, 0.4072], ["Mg", 0.0578, 0.0943, 0.0221], ["Mg", 0.4645, 0.6868, 0.4354], ["Ga", 0.0639, 0.9074, 0.2852], ["O", 0.556, 0.0152, 0.3336], ["Mg", 0.5461, 0.3811, 0.3703], ["O", 0.0086, 0.7459, 0.2968], ["O", 0.9787, 0.8069, 0.6888], ["Ga", 0.3823, 0.5181, 0.251], ["Mg", 0.0483, 0.9651, 0.7587], ["O", 0.1117, 0.3092, 0.3043], ["O", 0.7403, 0.8971, 0.697], ["Mg", 0.6538, 0.3948, 0.1309], ["O", 0.865, 0.3181, 0.8798], ["Mg", 0.8464, 0.6721, 0.6629], ["O", 0.1399, 0.169, 0.5029], ["Ga", 0.3379, 0.1074, 0.9946], ["Mg", 0.3859, 0.5022, 0.0046], ["Mg", 0.6596, 0.0529, 0.6737], ["Mg", 0.635, 0.8414, 0.5724], ["Mg", 0.0995, 0.5667, 0.0048], ["O", 0.5654, 0.2682, 0.219], ["O", 0.5934, 0.6934, 0.6582], ["Ga", 0.7182, 0.0098, 0.3663], ["Ga", 0.9776, 0.6705, 0.4326], ["O", 0.1222, 0.8986, 0.4449], ["O", 0.9536, 0.5517, 0.7151], ["Mg", 0.6617, 0.6184, 0.1742], ["Ga", 0.6153, 0.2718, 0.5719], ["O", 0.207, 0.0337, 0.0068], ["O", 0.4156, 0.7802, 0.2952], ["O", 0.1003, 0.2687, 0.0266], ["Mg", 0.2632, 0.5877, 0.4888], ["Mg", 0.9714, 0.7961, 0.0371], ["Mg", 0.922, 0.3211, 0.0512], ["O", 0.7057, 0.529, 0.0265], ["Ga", 0.8979, 0.1782, 0.5771], ["Mg", 0.8961, 0.5198, 0.2141], ["Ga", 0.3888, 0.4035, 0.6057], ["O", 0.204, 0.5676, 0.3124], ["Ga", 0.4432, 0.2925, 0.1195], ["O", 0.3792, 0.7806, 0.7649], ["O", 0.8922, 0.1391, 0.0604], ["Mg", 0.5801, 0.0185, 0.9427], ["O", 0.4729, 0.5844, 0.8685], ["O", 0.5589, 0.2016, 0.7121], ["Ga", 0.4748, 0.0631, 0.4716], ["O", 0.6821, 0.4238, 0.7729], ["O", 0.7048, 0.3642, 0.4217], ["Mg", 0.7667, 0.7539, 0.3658], ["O", 0.8135, 0.3717, 0.1795], ["O", 0.7777, 0.5329, 0.5823], ["Ga", 0.5919, 0.1125, 0.1982], ["Ga", 0.8384, 0.0679, 0.9351], ["O", 0.7492, 0.1271, 0.265], ["Mg", 0.3932, 0.8878, 0.8836], ["Ga", 0.4268, 0.7598, 0.1375], ["O", 0.9604, 0.2964, 0.6576], ["O", 0.0741, 0.8545, 0.8965], ["O", 0.5765, 0.8478, 0.8792], ["Mg", 0.6067, 0.4852, 0.9049], ["O", 0.3254, 0.3894, 0.1626], ["O", 0.9461, 0.5165, 0.3879], ["O", 0.1567, 0.4393, 0.5472], ["O", 0.6099, 0.7716, 0.4252], ["Mg", 0.3121, 0.6127, 0.785], ["O", 0.5871, 0.7657, 0.1454], ["O", 0.007, 0.0553, 0.304], ["O", 0.9645, 0.0431, 0.6227], ["O", 0.3201, 0.7541, 0.5116], ["O", 0.3323, 0.0013, 0.4615], ["O", 0.4315, 0.0496, 0.876], ["Mg", 0.1893, 0.8722, 0.0569], ["Mg", 0.564, 0.8532, 0.2875], ["O", 0.9702, 0.6385, 0.9305], ["O", 0.7666, 0.8945, 0.266], ["Mg", 0.6962, 0.2556, 0.7969], ["Mg", 0.1415, 0.7922, 0.5929], ["Mg", 0.7982, 0.2738, 0.3173], ["O", 0.5218, 0.3849, 0.0134], ["O", 0.3685, 0.6145, 0.1251], ["O", 0.5253, 0.212, 0.4617], ["Mg", 0.4068, 0.1918, 0.773], ["Mg", 0.2902, 0.8592, 0.3759], ["O", 0.6375, 0.0095, 0.0928], ["O", 0.129, 0.3054, 0.7864], ["O", 0.236, 0.4907, 0.9297], ["O", 0.5496, 0.4946, 0.233], ["O", 0.8162, 0.9052, 0.955], ["Mg", 0.8481, 0.4243, 0.7145], ["O", 0.7495, 0.2051, 0.6287], ["Mg", 0.8827, 0.0354, 0.1945], ["Mg", 0.3642, 0.8766, 0.6204], ["O", 0.123, 0.7092, 0.08], ["Ga", 0.1523, 0.6907, 0.2284], ["Ga", 0.816, 0.6268, 0.9655], ["O", 0.099, 0.6514, 0.5202], ["O", 0.5404, 0.4154, 0.5677], ["Mg", 0.1511, 0.3616, 0.1563], ["O", 0.516, 0.9682, 0.5967], ["O", 0.3393, 0.5417, 0.6407], ["Ga", 0.5233, 0.7207, 0.7939], ["O", 0.7626, 0.5974, 0.3074], ["Ga", 0.0907, 0.5428, 0.6472], ["Ga", 0.7865, 0.4981, 0.4339], ["Mg", 0.7247, 0.8582, 0.1024], ["O", 0.764, 0.6846, 0.828], ["O", 0.3573, 0.8488, 0.0354], ["Ga", 0.051, 0.1845, 0.3761], ["O", 0.159, 0.6562, 0.7378], ["O", 0.7082, 0.097, 0.8583], ["O", 0.2001, 0.9405, 0.6612], ["O", 0.3356, 0.2535, 0.919], ["O", 0.0095, 0.9323, 0.1273], ["Mg", 0.1588, 0.2855, 0.6211]]}, "run_times": ["r²SCAN and HSE06 on the channel's crystal in our DFT code (4 atoms): 11 s on 16 vCPUs (Intel Xeon).", "melt, quench and vibrations of the glass with PET-MAD, 6 runs (132 atoms): 2,598 to 3,046 s each on 4 vCPUs (AMD EPYC).", "r²SCAN relaxation of the glass in our DFT code, 6 runs (132 atoms): 172 to 951 s each on 16 vCPUs (AMD EPYC, Intel Xeon).", "levels of the glass in our DFT code, once with HSE06 and twice with dielectric-dependent PBE0, 6 runs (132 atoms): 370 to 1,791 s each on 16 vCPUs (AMD EPYC, Intel Xeon).", "melt and quench of the insulator on the channel with PET-MAD, 10 runs (309 atoms): 915 to 1,760 s each on 16 vCPUs (AMD EPYC, Intel Xeon).", "r²SCAN relaxation of the stack in our DFT code, 10 runs (399 atoms): 280 to 619 s each on 16 vCPUs (AMD EPYC, Intel Xeon)."]}